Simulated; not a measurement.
{"formula": "C4H24Cl7LuN4", "space_group": "Pba2", "property": "orbital make-up of the electronic states", "method": {"name": "r²SCAN+rVV10, with Löwdin's projections of the states", "program": "our DFT code", "known_error": "In our tests on 61 crystals, our DFT code and VASP agreed within 0.05 eV on a centre and 1 point on a share nine times in ten, but another choice of orbitals often changes a share by 10 to 60% of itself, and typically moves a centre by 0.1 eV, or by 0.3 for an early metal's d and 0.7 for a metal's p."}, "notes": ["Our DFT code projects the states on free atoms' orbitals, made orthogonal by Löwdin's method, and our own script averages over energy, so counts and shares are approximate.", "A shell's centre is the mean energy of the middle 80% of its filled states, over all its element's atoms, and its marks are the means around their 10% and 90% points. Its count includes its share of the bonds, so a formally empty shell has one too.", "Energies are from the valence-band top, and states are counted down to −12 eV. A shell may have gaps between its marks, so its centre is a mean and needn't be a level. Weight in a distant band can pull a mark far out, and the centre too.", "The shares of the highest filled and the lowest empty state are means over any states that are degenerate with them. Those within 0.3 eV can differ, since a flatter band nearby can outweigh that state.", "The rest of the states lies in shells that aren't named, such as most elements' outer s, or in no orbital, as between the atoms. At the lowest empty state it is so large that the named shells are a poor description. Most metals' empty p shells aren't projected on, so their neighbours' counts and shares take in part of that weight.", "The d shell of Lu is wide enough to take in part of the neighbours' states, so its weight in the filled states can be too high.", "r²SCAN puts Lu's filled 4f levels too high, so their centre is too shallow.", "These states are calculated without spin–orbit coupling, which would split Lu 4f.", "The remaining notes are on the crystal's structure and ground state.", "In a crystal of molecules, the gap in r²SCAN+rVV10 was typically 35 to 45% narrower than by G₀W₀ in our tests."], "caution": "Some of these results are doubtful; see the notes after them.", "structure": {"cell": {"a": 9.9, "b": 12.447, "c": 7.491}, "sites": [["N", "4c", 0.1026, 0.3409, 0], ["N", "4c", 0.1983, 0.0673, 0.3826], ["H", "4c", 0.0347, 0.6368, 0.7899], ["H", "4c", 0.0616, 0.2685, 0.0385], ["H", "4c", 0.0627, 0.3993, 0.0834], ["H", "4c", 0.1186, 0.2972, 0.7311], ["H", "4c", 0.1196, 0.4381, 0.772], ["H", "4c", 0.1231, 0.2213, 0.4399], ["H", "4c", 0.1443, 0.0632, 0.2663], ["H", "4c", 0.1475, 0.0231, 0.4776], ["H", "4c", 0.2049, 0.3381, 0.0239], ["H", "4c", 0.2092, 0.5309, 0.3595], ["H", "4c", 0.2125, 0.718, 0.3401], ["H", "4c", 0.2336, 0.6818, 0.568], ["Lu", "2a", 0, 0, 0.8939], ["C", "4c", 0.074, 0.3618, 0.8083], ["C", "4c", 0.2202, 0.1805, 0.4364], ["Cl", "2b", 0, 0.5, 0.3097], ["Cl", "4c", 0.0807, 0.8651, 0.1426], ["Cl", "4c", 0.0905, 0.8775, 0.6511], ["Cl", "4c", 0.228, 0.0971, 0.9332]], "relaxed_in": "r²SCAN+rVV10", "starting_structure": "a calculated one from the Materials Project"}, "values": {"filled_shells": {"N 2p": {"electrons_per_atom": 4.1, "centre_eV": -6.99, "lower_mark_eV": -9.5, "upper_mark_eV": -4.1}, "H 1s": {"electrons_per_atom": 0.6, "centre_eV": -5.87, "lower_mark_eV": -11.4, "upper_mark_eV": -3.2}, "Lu 5d": {"electrons_per_atom": 1.4, "centre_eV": -1.42, "lower_mark_eV": -1.8, "upper_mark_eV": -0.9}, "Lu 4f": {"electrons_per_atom": 14.0, "centre_eV": -2.22, "lower_mark_eV": -2.3, "upper_mark_eV": -2.1}, "C 2p": {"electrons_per_atom": 3.2, "centre_eV": -4.18, "lower_mark_eV": -7.0, "upper_mark_eV": -3.0}, "Cl 3p": {"electrons_per_atom": 5.6, "centre_eV": -0.8, "lower_mark_eV": -1.8, "upper_mark_eV": -0.1}}, "shares_within_0.3_eV_of_the_valence_band_top_percent": {"Cl 3p": 95, "Lu 4f": 1, "N 2p": 1, "C 2p": 1, "H 1s": 1, "the rest": 1}, "shares_within_0.3_eV_of_the_conduction_band_bottom_percent": {"Lu 5d": 59, "H 1s": 10, "Cl 3p": 9, "C 2p": 2, "N 2p": 1, "the rest": 20}, "shares_of_the_highest_filled_state_percent": {"Cl 3p": 97, "Lu 4f": 1, "the rest": 1}, "shares_of_the_lowest_empty_state_percent": {"H 1s": 34, "Lu 5d": 13, "C 2p": 4, "Cl 3p": 3, "N 2p": 2, "the rest": 45}}, "ground_state": {"method": "r²SCAN+rVV10", "program": "our DFT code", "energy_above_hull_meV_per_atom": 43, "magnetic_order": "none"}, "notes_on_the_results": {"notes": ["What a shell has below the lowest energy that is counted, as in the 2s bands of N, O and F, is left out, so its count can be short. That limit may run through a band here, so the marks and centres of H 1s may depend on it.", "The remaining notes are on the crystal's structure and ground state.", "The crystal's relaxation began in space group P2 with 80 atoms in the primitive cell, and ended within 0.03 Å of the higher symmetry of space group Pba2."]}, "run_times": {"this_property": ["Our DFT code, r²SCAN+rVV10 single point with density of states (80 atoms, 36 k-points, 240-point k-mesh for the density of states): 7.3 min on 16 vCPUs (Intel Xeon)."]}}